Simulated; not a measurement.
{"title": "HCl splitting its H–Cl bond, from starts over HfF₅ and O, on fluorinated monoclinic HfO₂(-111), with 18.3 F per nm²", "sort": "a cation's further halogenation", "process": "chemical etching, by neutral molecules or atoms in a vacuum, with no ions, light or solvent", "equation": "*HfF₅ + HCl(g) → *HfF₅–Cl + H (on 1 F)", "notation": "A star marks an atom that is bound to the rest of the solid, a dot a dangling bond, and (g) one molecule or atom in the gas. A cation is written with every halogen that touches it, shared ones included, and without its other anions, so that isn't its valence.", "surface": "fluorinated monoclinic HfO₂(-111), with 18.3 F per nm².", "molecules": ["HCl, hydrogen chloride"], "series": [{"series": "A molecule parts over two of the surface's atoms (the proton's relay: none; the surface: fluorinated monoclinic HfO₂(-111), with 18.3 F per nm²; the site: 1; the cation's halogens: F₅; the atoms to which its halves are drawn: Hf and O)", "what_changes": "the etchant", "here": "HCl"}, {"series": "A molecule parts over two of the surface's atoms (the etchant: HCl; the proton's relay: none; the cation's halogens: F₅; the atoms to which its halves are drawn: a cation and O)", "what_changes": "the surface and its site", "here": "fluorinated monoclinic HfO₂(-111), with 18.3 F per nm²; site 1, Hf and O"}], "method": {"slab": "The slab was cut from the bulk crystal, with 3 trilayers, of which the lowest is held. Some of the top layer's O were each exchanged for two F, at places that were sought with the learned potential PET-MAD and ranked in r²SCAN+rVV10. That layer is an oxyfluoride, with about a quarter of the F below the surface. Its back has the same ending, which is held too. For this record DFT relaxed all but the 48 held atoms of the slab's 132 (Hf₃₆O₄₈F₄₈), in a periodic cell of 11.87 by 12.09 Å at 114° (1.31 nm²) that is 27.5 Å high.", "dft": "Plane-wave PAW DFT, with a cutoff of 570 eV (around which the plane waves fade out), the Γ point alone, Gaussian smearing of 0.01 eV and a dipole correction. Each gas is one molecule in a box, at the same cutoff. Structures were converged on r²SCAN+rVV10's own forces, to 0.03 eV/Å unless a doubt says otherwise, by our optimiser, in which a learned potential only chooses the next point. Each energy is then a single point with a search for lower electronic states, magnetic ones included. The values in HSE06-D3(BJ), rev-vdW-DF2, RPBE and ωB97M-V are such single points on r²SCAN+rVV10's structures, and not those methods' own minima or saddles. RPBE has no dispersion term, so can put a state that dispersion binds, as it does a large adsorbed molecule, far too high.", "search": "Paths were searched with the potential PET-MAD (PET-MAD-S 1.6, learned from r²SCAN without spin), with D3(BJ) added. From 3 choices of reacting atoms it relaxed 289 poses with the bonds half made, tried to climb from 10 of them to saddles, and drove the bonds from 30 other starts, and found 13 paths, repeats included. 5 of the lowest paths were then tried in DFT. The record gives one that runs downhill from the gas if there is one, and otherwise the lowest, preferring those without side reactions. Each saddle has a negative curvature in DFT, and was followed down on both sides. A lower path, or another reaction altogether, may exist. Any barrier between the gas and the path's start wasn't searched for in DFT. Beside those counts, a second search from 22 new starts, with another learned potential, offered DFT two further paths.", "zero_point_terms": "They are harmonic, from the vibrations of 7 atoms at and around the reacting bonds, with all the others held.", "warnings": "The optimiser's points go through the program's interface for dynamics, which can warn of a trajectory's energy whenever the search jumps to an unrelated structure. A real change of electronic state at a given structure shows against its single point, and is then listed as a doubt."}, "known_errors": ["This sort of step hasn't been checked against measurements. Where 17 saddles from the same search were set against experiments, mostly for small molecules on silicon and metals, r²SCAN+rVV10's energy from the gas was off by 0.38 eV on average (70% of their mean size), and too low in 16.", "In a random 44 steps with a whole barrier, a harder search from another seed moved that by a mean 0.04 eV (3%), and lowered no highest saddle by over 0.05 eV, but in two it found only a barrier 0.3 or 0.5 eV (5 or 48%) higher. Of eight with a partial or stray path, it lowered one by 1.05 eV (75% of those barriers' mean). Of 11 with no barrier, it gave a saddle in one. ", "Energies are electronic ones, extrapolated to no smearing, with no zero-point, thermal or entropy terms and no spin–orbit coupling. They hold for this slab and coverage, and the slab's size wasn't varied for this case."], "doubts": ["Some of these results are doubtful; see the notes after them."], "reacting_bonds": {"mechanism_searched": "The molecule's Cl goes to Hf. Its H is drawn towards O, but may end elsewhere.", "site_and_mechanism": "over two bonded atoms", "bonds_to_form": ["Hf112–Cl133"], "bonds_to_break": ["Cl133–H134"], "pairs_that_the_search_drew_together": ["O86–H134"], "bonds_free_to_break_or_stay": ["Hf112–O86"]}, "outcome": "One saddle was found on the path. The reacting atom loses a halogen on the way, so the path doesn't end in the named product.", "values": [{"quantity": "barrier, on a path to another product", "definition": "The energy of the saddle less that of the path's start.", "eV": {"r²SCAN+rVV10": 0.84, "HSE06-D3(BJ)": 0.87, "rev-vdW-DF2": 0.8, "RPBE": 0.86, "ωB97M-V": 0.98}, "agreement": "The slab's 4 methods with dispersion span 0.18 eV, or 21% of r²SCAN+rVV10's value.", "zero_point_term_to_add_eV": {"r²SCAN+rVV10": -0.03}}, {"quantity": "saddle's energy from the gas, on a path to another product", "definition": "The energy of the saddle less that of the reactants apart. It's negative where the saddle lies below the gas's level.", "eV": {"r²SCAN+rVV10": 0.48, "HSE06-D3(BJ)": 0.52, "rev-vdW-DF2": 0.55, "RPBE": 1.13, "ωB97M-V": 0.6}, "agreement": "The slab's 4 methods with dispersion agree on the sign, and span 0.12 eV, or 25% of r²SCAN+rVV10's value. RPBE, without dispersion, has the same sign as r²SCAN+rVV10.", "zero_point_term_to_add_eV": {"r²SCAN+rVV10": 0.02}}, {"quantity": "reverse barrier, with further reactions", "definition": "The energy of the saddle less that of the path's end. It isn't that of the equation as written, since other bonds have changed too (in the path's end, Hf112–F131 parted).", "eV": {"r²SCAN+rVV10": 0.58, "HSE06-D3(BJ)": 0.65, "rev-vdW-DF2": 0.48, "RPBE": 0.4, "ωB97M-V": 0.68}, "agreement": "The slab's 4 methods with dispersion span 0.20 eV, or 34% of r²SCAN+rVV10's value.", "zero_point_term_to_add_eV": {"r²SCAN+rVV10": -0.09}}, {"quantity": "largest rise, on a path to another product", "definition": "Each method's own largest rise from one state to a later one, between the reactants and the products, among the states that it calculated. In r²SCAN+rVV10 it's from the path's start to the saddle.", "eV": {"r²SCAN+rVV10": 0.84, "HSE06-D3(BJ)": 0.87, "rev-vdW-DF2": 0.8, "RPBE": 1.13, "ωB97M-V": 0.98}, "agreement": "The slab's 4 methods with dispersion span 0.18 eV, or 21% of r²SCAN+rVV10's value.", "zero_point_term_to_add_eV": {"r²SCAN+rVV10": -0.03}}, {"quantity": "adsorption energy", "definition": "The energy of the path's start less that of the reactants apart. It's negative where the gas binds, before it reacts. Only places near the reacting sites were searched.", "eV": {"r²SCAN+rVV10": -0.37, "HSE06-D3(BJ)": -0.35, "rev-vdW-DF2": -0.25, "RPBE": 0.27, "ωB97M-V": -0.38}, "agreement": "The slab's 4 methods with dispersion agree on the sign, and span 0.13 eV, or 35% of r²SCAN+rVV10's value. RPBE, without dispersion, has the opposite sign to r²SCAN+rVV10.", "zero_point_term_to_add_eV": {"r²SCAN+rVV10": 0.05}}, {"quantity": "reaction energy, with further reactions", "definition": "The energy of the path's end less that of the reactants apart. It's negative where the step releases energy. The product is the minimum in which this path ends, and may not be the lowest. It isn't that of the equation as written, since other bonds have changed too (in the path's end, Hf112–F131 parted).", "eV": {"r²SCAN+rVV10": -0.1, "HSE06-D3(BJ)": -0.13, "rev-vdW-DF2": 0.07, "RPBE": 0.73, "ωB97M-V": -0.08}, "agreement": "The slab's 4 methods with dispersion disagree on the sign, and span 0.20 eV. RPBE, without dispersion, has the opposite sign to r²SCAN+rVV10.", "zero_point_term_to_add_eV": {"r²SCAN+rVV10": 0.11}}], "notes": ["The first search's path had its top at +1.29 eV from the reactants apart in r²SCAN+rVV10, and a saddle at which none of the step's bonds was clearly changing. So the search was repeated from another seed. This record gives the second path. The first's end, which may have reacted further, lies at +1.03 eV."], "states": {"about": "All of these are r²SCAN+rVV10's, unless a key names another method. An atom's number is its place in the cell, and a bonded neighbour is any atom within about 1.3 times the sum of the covalent radii, which at a saddle can be a mere contact. Energies count from the surface before the step, with any arriving gas far away. An imaginary wavenumber is from DFT's curvature along a direction that the optimiser's model gave, so its size is a lower limit. Stiff vibrations are the harmonic ones above 1300 cm⁻¹, of the atoms around the reacting bonds alone. A slab's gap and edges are those of the whole thin slab at its k-points, surface states and underside included, so they aren't the material's own. Where a molecule has no bound empty level, its LUMO is a state of its box. The dipole is the whole cell's, and is positive where its positive end is on top.", "in_order": [{"state": "the surface before the step", "is": "a minimum", "lengths_Å": {"Hf112–O86": 2.17}, "bonded_neighbours_Å": {"O86": "Hf99 2.06, Hf66 2.07, Hf112 2.17", "Hf112": "F131 1.89, F102 2.18, F119 2.21, F122 2.32, F116 2.42, O109 2.02, O89 2.15, O86 2.17"}, "bader_charges_e": {"O86": -1.33, "Hf112": 2.82}, "gap_eV": {"r²SCAN+rVV10": 5.26, "HSE06-D3(BJ)": 6.45}, "band_edges_from_the_vacuum_eV": {"r²SCAN+rVV10": {"highest_filled": -9.73, "lowest_empty": -4.48}, "HSE06-D3(BJ)": {"highest_filled": -10.62, "lowest_empty": -4.17}}, "dipole_e_Å": 0.02}, {"state": "the arriving gas", "is": "a molecule of HCl", "lengths_Å": {"Cl133–H134": 1.28}, "stiff_vibrations_per_cm": [2973], "bonded_neighbours_Å": {"Cl133": "H134 1.28", "H134": "Cl133 1.28"}, "bader_charges_e": {"Cl133": -0.29, "H134": 0.29}, "homo_lumo_gap_eV": {"r²SCAN+rVV10": 7.77, "HSE06-D3(BJ)": 8.29}}, {"state": "the path's start", "is": "a minimum", "energy_eV": -0.37, "lengths_Å": {"Hf112–Cl133": 4.63, "Cl133–H134": 1.29, "O86–H134": 5.8, "Hf112–O86": 2.16}, "stiff_vibrations_per_cm": [2883], "bonded_neighbours_Å": {"O86": "Hf99 2.06, Hf66 2.07, Hf112 2.16", "Hf112": "F131 1.91, F102 2.18, F119 2.20, F122 2.32, F116 2.32, O109 2.01, O89 2.16, O86 2.16", "Cl133": "H134 1.29", "H134": "Cl133 1.29"}, "bader_charges_e": {"O86": -1.33, "Hf112": 2.83, "Cl133": -0.29, "H134": 0.34, "sum over the atoms from the gas": 0.05}, "gap_eV": {"r²SCAN+rVV10": 4.9, "HSE06-D3(BJ)": 5.93}, "dipole_e_Å": 0.17}, {"state": "the saddle", "is": "a saddle", "energy_eV": 0.48, "lengths_Å": {"Hf112–Cl133": 2.72, "Cl133–H134": 1.4, "O86–H134": 4.36, "Hf112–O86": 2.2}, "angles_deg": {"H134–Cl133–Hf112": 65, "O86–Hf112–Cl133": 137}, "imaginary_wavenumber_per_cm": 227, "stiff_vibrations_per_cm": [1716], "bonded_neighbours_Å": {"O86": "Hf99 2.07, Hf66 2.10, Hf112 2.20", "Hf112": "O109 2.03, O86 2.20, O89 2.22, F131 2.10, F119 2.16, F122 2.22, F102 2.24, F116 2.47, Cl133 2.72", "Cl133": "H134 1.40, Hf112 2.72", "H134": "Cl133 1.40"}, "bader_charges_e": {"O86": -1.32, "Hf112": 2.81, "Cl133": -0.47, "H134": 0.51, "sum over the atoms from the gas": 0.05}, "gap_eV": {"r²SCAN+rVV10": 4.78, "HSE06-D3(BJ)": 5.84}, "dipole_e_Å": 0.09, "other_bonds_since_the_reactants": "Hf108–F126 parted"}, {"state": "the path's end", "is": "a minimum", "energy_eV": -0.1, "lengths_Å": {"Hf112–Cl133": 2.44, "Cl133–H134": 2.04, "O86–H134": 4.54, "Hf112–O86": 2.12}, "stiff_vibrations_per_cm": [3150], "bonded_neighbours_Å": {"O86": "Hf66 2.08, Hf99 2.08, Hf112 2.12", "Hf112": "O109 2.00, O89 2.09, O86 2.12, F102 2.16, F119 2.21, F116 2.31, F122 2.48, Cl133 2.44", "Cl133": "Hf112 2.44", "H134": "F131 0.97"}, "bader_charges_e": {"O86": -1.32, "Hf112": 2.76, "Cl133": -0.61, "H134": 0.73, "sum over the atoms from the gas": 0.12}, "gap_eV": {"r²SCAN+rVV10": 4.4, "HSE06-D3(BJ)": 5.43}, "dipole_e_Å": 0.04, "other_bonds_since_the_reactants": "Hf104–F131 and F131–H134 formed, and Hf108–F126 and Hf112–F131 parted"}]}, "structures": {"about": "Positions in Å of the reacting groups and the atoms that hold them, with the vacuum along +z. The minima and saddles are r²SCAN+rVV10's. The slab is periodic in its plane, so two bonded atoms may be printed a cell apart.", "the path's start": "Hf66 -0.29 2.31 11.30; O86 -0.27 2.55 13.35; Hf99 1.49 1.76 14.09; Hf112 -1.40 3.30 15.03; F131 -1.06 3.88 16.81; Cl133 -1.89 7.00 17.77; H134 -1.12 5.98 17.95", "the saddle": "Hf66 -0.30 2.32 11.31; O86 -0.25 2.65 13.39; Hf99 1.49 1.77 14.09; Hf112 -1.42 3.24 15.15; F131 -1.63 1.96 16.79; Cl133 -0.94 4.33 17.59; H134 -1.30 2.97 17.60", "the path's end": "Hf66 -0.30 2.32 11.28; O86 -0.25 2.66 13.33; Hf99 1.50 1.78 14.05; Hf112 -1.42 3.35 14.97; F131 -2.20 0.22 16.95; Cl133 -1.56 3.11 17.39; H134 -2.06 1.14 17.21"}, "notes_on_the_results": {"doubts": ["By the path's end, Hf112–F131 parted too. The search didn't ask for that, and the energies include it."]}, "run_times": ["search for the step's paths with the learned potential PET-MAD and D3(BJ), 2 runs (134 atoms): 3,501 to 7,984 s each on 16 vCPUs (AMD EPYC).", "starts for a second search with the learned potential PET-MAD and D3(BJ), 2 runs (134 atoms): 317 to 471 s each on 8 vCPUs (AMD EPYC).", "searches for saddles and their ends with a learned potential, and not DFT, 2 runs (134 atoms): 123 to 142 s each on one shared H100.", "single points on a second search's paths with the learned potential PET-MAD and D3(BJ), 2 runs (134 atoms): 221 to 224 s each on 4 vCPUs (AMD EPYC).", "r²SCAN+rVV10 relaxation, with the learned potential PET-MAD choosing the steps, 6 runs (132 to 134 atoms): 46 to 252 s each on 16 vCPUs (AMD EPYC).", "r²SCAN+rVV10 single point, with a search for lower electronic states, 13 runs (132 to 134 atoms): 107 to 360 s each on 16 vCPUs (AMD EPYC, Intel Xeon).", "r²SCAN+rVV10 relaxation of a molecule in the DFT code, with the learned potential PET-MAD choosing the steps (2 atoms): 14 s on 8 vCPUs (AMD EPYC).", "r²SCAN+rVV10 single point of a molecule in the DFT code, with a search for lower electronic states (2 atoms): 14 s on 8 vCPUs (AMD EPYC).", "r²SCAN+rVV10 search for saddles and their ends in the DFT code, with the learned potential PET-MAD choosing the steps, 2 runs (134 atoms): 1,538 to 1,766 s each on 16 vCPUs (AMD EPYC).", "search for the lowest product with the learned potential PET-MAD and D3(BJ) (134 atoms): 653 s on 16 vCPUs (AMD EPYC).", "rev-vdW-DF2 single point of a molecule in the DFT code, with a search for lower electronic states (2 atoms): 11 s on 8 vCPUs (AMD EPYC).", "RPBE single point of a molecule in the DFT code, with a search for lower electronic states (2 atoms): 6 s on 8 vCPUs (AMD EPYC).", "HSE06-D3(BJ) single point of a molecule in the DFT code, with a search for lower electronic states (2 atoms): 11 s on 8 vCPUs (AMD EPYC).", "ωB97M-V single point of a molecule in the DFT code, with a search for lower electronic states (2 atoms): 27 s on 8 vCPUs (AMD EPYC).", "rev-vdW-DF2 single point, with a search for lower electronic states (132 atoms): 54 s on 16 vCPUs (AMD EPYC).", "RPBE single point, with a search for lower electronic states (132 atoms): 40 s on 16 vCPUs (AMD EPYC).", "HSE06-D3(BJ) single point, with a search for lower electronic states (132 atoms): 24 s on one H100.", "ωB97M-V single point, with a search for lower electronic states (132 atoms): 52 s on one H200.", "rev-vdW-DF2 single points on 3 structures in the DFT code, with a search for lower electronic states, 2 runs (134 atoms): 261 to 307 s each on 16 vCPUs (AMD EPYC).", "RPBE single points on 3 structures in the DFT code, with a search for lower electronic states, 2 runs (134 atoms): 186 to 204 s each on 16 vCPUs (AMD EPYC).", "HSE06-D3(BJ) single points on 3 structures in the DFT code, with a search for lower electronic states, 2 runs (134 atoms): 72 to 82 s each on one H100.", "ωB97M-V single points on 3 structures in the DFT code, with a search for lower electronic states (134 atoms): 182 s on one H100.", "r²SCAN+rVV10 force constants by finite differences in the DFT code, 8 runs (132 to 134 atoms): 721 to 1,152 s each on 16 vCPUs (AMD EPYC 9755, Intel Xeon 6975P-C).", "r²SCAN+rVV10 force constants by finite differences in the DFT code (2 atoms): 23 s on 8 vCPUs (AMD EPYC).", "ωB97M-V single points on 3 structures in the DFT code, with a search for lower electronic states (134 atoms): 164 s on one H200."]}